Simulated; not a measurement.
{"formula": "SrGaF6", "space_group": "R-3m", "property": "relaxed structure and formation energy", "method": {"name": "r²SCAN", "program": "dft", "known_error": "On oxides and halides in our tests, it missed measured formation enthalpies by 0.07 eV per atom and volumes by 1% on average. Its competing phases and elements may have used any of our builds. Put on one zero, their energies agreed within 0.13 meV per atom in nine of ten, but about one magnetic run in fifty ended in another state."}, "notes": ["A learned potential took the relaxation's first steps, and DFT finished it. No distortion of lower symmetry was looked for, except any that an order of spins or orbitals brings, so the crystal may be unstable against one.", "The hull is built from a list of measured and predicted phases of these elements, in the same method. Most of those were relaxed by a learned potential and then loosely by DFT, which in a few left the potential's cell as it was.", "The states at the Fermi level are averaged over about 0.1 eV.", "The formation energy is relative to fcc Sr (ferromagnetic in r²SCAN, unlike the real metal; the moments lower that metal by about 8 meV per Sr atom), α-Ga and F₂ molecules.", "Our list of phases has no other structure of this formula, so none was compared.", "r²SCAN can give a metal moments that are too large, or that the real one lacks, and can choose the wrong order."], "caution": "Some of these results are doubtful; see the notes after them.", "structure": {"cell": {"a": 7.032, "c": 7.082}, "sites": [["Sr", "3a", 0, 0, 0], ["Ga", "3b", 0, 0, 0.5], ["F", "18h", 0.1216, 0.8784, 0.6639]], "relaxed_in": "r²SCAN", "before_relaxation": {"source": "a calculated one from the Alexandria database", "space_group": "R-3m", "cell": {"a": 7.144, "c": 7.23}, "sites": [["Sr", "3a", 0, 0, 0], ["Ga", "3b", 0, 0, 0.5], ["F", "18h", 0.1214, 0.8786, 0.6639]]}}, "values": {"formation_energy_eV_per_atom": -2.971, "energy_above_hull_meV_per_atom": 108, "cohesive_energy_eV_per_atom": 4.21, "band_gap_eV": 0.0, "states_at_fermi_level_per_eV_per_atom": 0.56, "unenhanced_sommerfeld_coefficient_mJ_per_K2_per_mol_of_atoms": 1.31, "density_g_per_cm3": 4.46, "volume_Å3_per_atom": 12.64, "magnetic_order": "ferromagnetic", "kind_of_order_is_decided_in_this_method": false, "net_moment_μB_per_formula_unit": 1.0, "dimensions_of_bonding": 3, "is_polar": false, "nearest_neighbours_Å": {"Ga–F": 1.88, "Sr–F": 2.58}, "neighbours": {"Sr": "12 F (6 at 2.58 and 6 at 2.80 Å)", "Ga": "6 F at 1.88 Å [GaF₆ octahedron, angles 86 to 94°]", "F": "1 Ga at 1.88 Å and 2 Sr at 2.58 and 2.80 Å"}, "shortest_distances_of_other_pairs_Å": {"Sr–Ga": 3.54}, "lowest_mixture_of_other_formulas": [{"formula": "SrGaF5", "space_group": "P2_1/c", "share_of_atoms": 0.875, "formation_energy_eV_per_atom": -3.512, "structure_is_by_analogy": true}, {"formula": "F2", "space_group": "C2/c", "share_of_atoms": 0.125, "formation_energy_eV_per_atom": -0.048, "structure_is_from": "the Materials Project"}], "energy_above_that_mixture_meV_per_atom": 108}, "notes_on_the_results": {"notes": ["In a separate calculation of its elastic constants at 0 K, a strain lowered the structure's energy, so it came out mechanically unstable. These values are for it undistorted.", "Through its 12 F, Sr shares faces with 2 Ga, edges with 6 Sr, and corners with 6 Ga. Through its 6 F, Ga shares faces with 2 Sr, and corners with 6 Sr.", "The magnetic order is undecided, since the lowest states are too close to rank with confidence.", "The crystal's carriers and moments are those of holes in its anions' p bands. A functional without exact exchange spreads such holes too far, and so can a hybrid on the same symmetric structure. A real crystal would probably trap them, on single anions or in bonds between two, and not be a magnetic metal."]}, "run_times": {"relaxation_and_ground_state": ["The learned potential PET-MAD, first guess at the structure, which DFT may not use (8 atoms): 12 s on 4 vCPUs (Intel Xeon).", "r²SCAN single point, 13 runs: from 6 s (8 atoms, 7×7×7 k-mesh, light settings) to 30 s (8 atoms, 7×7×7 k-mesh, spin-polarised, light settings) on 4 vCPUs (AMD EPYC), summing to 3.2 min.", "r²SCAN single point, 5 runs (spin-polarised): from 9 s (8 atoms, 7×7×7 k-mesh, light settings) to 11 s (32 atoms, 80 k-points, light settings) on 16 vCPUs (AMD EPYC), summing to 48 s.", "r²SCAN relaxation (8 atoms, 432 k-points, spin-polarised, 5 steps): 10 s on 16 vCPUs (AMD EPYC).", "r²SCAN single point with band energies, 2 runs (8 atoms, 1,024 k-points, spin-polarised): 7 s (bands at 3 k-points) and 15 s (bands at 248 k-points) on 16 vCPUs (AMD EPYC).", "Together these used 35 vCPU-minutes."]}}